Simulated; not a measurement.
{"formula": "LaS", "space_group": "Fm-3m", "property": "the thermal expansion, the Grüneisen parameter, and the volume and bulk modulus when warm", "method": {"name": "quasi-harmonic phonons, starting from the crystal as relaxed in r²SCAN+rVV10", "program": "The DFT code; the learned potential PET-MAD; the learned potential PET-OMat", "settings": {"functional": "r2SCAN", "axes": false}, "run_in": "r²SCAN+rVV10", "by_quantity": ["bulk modulus: r²SCAN+rVV10, Reuss's bound at 300 K", "Grüneisen parameter, linear thermal expansion: r²SCAN+rVV10, quasi-harmonic to first order, at 300 K", "heat capacity: r²SCAN+rVV10, quasi-harmonic to first order, at constant pressure, with the electrons' part, if any, at 300 K", "mean linear thermal expansion: r²SCAN+rVV10, quasi-harmonic to first order"], "in_general": "Phonons at a few wavevectors are calculated with the crystal pulled and pushed, after relaxing it in the chosen functional. Grüneisen's relation gives the expansion, at the volume of 0 K. Further anharmonicity and magnetic disorder are left out. For 50 simple crystals at 300 K, PBEsol and r²SCAN were typically 5–10% off measurement, and one time in ten a quarter off (Adachi, 2009; Corruccini and Gniewek, 1961; others). The DFT code gives the forces and stresses. Our own scripts take the compliance and the phonons by finite differences, and sum over the modes. Learned potentials, on structures that they relaxed, usually guide the choice of wavevectors and swelling.", "caveats": ["Learned potentials only chose its wavevectors and screened its stability.", "This first-order formula was chosen here over the full quasi-harmonic one because it matched measured expansions better, and this crystal may have been among those compared."]}, "notes": ["In DFT the crystal is stable at the wavevectors that were calculated, near the volume that zero-point motion gives it, and hasn't been tested elsewhere. The electrons are smeared by 0.25 eV, which can hide an instability that comes from states near the Fermi level. The crystal is stable throughout the zone in the learned potentials PET-MAD and PET-OMat, on structures that the potentials relaxed and DFT didn't. Left out are defects, melting and other changes of phase, and any anharmonicity beyond the modes' shift with strain."], "structure": {"cell": {"a": 5.866}, "sites": [["La", "4a", 0, 0, 0], ["S", "4b", 0.5, 0.5, 0.5]], "relaxed_in": "r²SCAN+rVV10", "starting_structure": "a measured one from the Crystallography Open Database"}, "values": {"mean_linear_thermal_expansion_at_300_K_by_r²SCAN+rVV10_in_10⁻⁶/K": 9.3, "mean_linear_thermal_expansion_from_300_to_1000_K_by_r²SCAN+rVV10_in_10⁻⁶/K": 10.0, "mean_Grüneisen_parameter_at_300_K_by_r²SCAN+rVV10": 1.54, "thermal_pressure_coefficient_at_300_K_by_r²SCAN+rVV10_in_MPa/K": 2.39, "Reuss_bulk_modulus_at_300_K_by_r²SCAN+rVV10_in_GPa": "83.8 (and 86.9 at 0 K without vibrations)", "heat_capacity_at_constant_pressure_at_300_K_by_r²SCAN+rVV10_in_J/(K·mol_of_atoms)": 24.0, "volume_at_300_K_with_vibrations_by_r²SCAN+rVV10_in_Å³_per_atom": "25.48 (and 25.23 without them)", "mean_linear_thermal_expansion_at_300_K_in_the_full_quasi-harmonic_approximation_by_r²SCAN+rVV10_in_10⁻⁶/K": 9.7, "share_of_the_positive_part_of_the_expansion_at_300_K_that_modes_with_a_negative_Grüneisen_parameter_cancel_by_r²SCAN+rVV10_in_%": 1}, "notes_on_the_results": {"notes": ["Thermal expansion, quasi-harmonic to first order, in the DFT code with r²SCAN+rVV10. The phonons are frozen waves at 5 special wavevectors, in supercells of up to 8 atoms, with the crystal pulled and pushed by up to 0.8%. The wavevectors were chosen by the learned potentials PET-MAD and PET-OMat, which give 9.1 and 11.1 × 10⁻⁶/K for the mean coefficient, on structures that the potentials relaxed and DFT didn't. In our tests such a set typically missed a denser one's mean coefficient by 1%, and one time in ten by 4%.", "At 300 K the mean linear coefficient is 9.3 × 10⁻⁶/K. The mean coefficient is 5.7 at 100 K, 8.5 at 200 K, 9.6 at 400 K, 9.8 at 500 K, 10.1 at 700 K, 10.3 at 1000 K and 10.4 at 1300 K, and averages 10.0 from 300 to 1000 K. The modes and the stiffness are kept as at 0 K, so a real crystal's coefficient usually rises further when hot.", "At 300 K the coefficient is the mean Grüneisen parameter, 1.54, times the heat capacity, 1.55 J/(K cm³), over three times the bulk modulus, 85.6 GPa by Reuss's bound, all at the volume that zero-point motion gives at 0 K. The first two multiply to the thermal pressure coefficient, by which the pressure rises at fixed volume: 2.39 MPa/K. The full quasi-harmonic approximation, which lets the crystal soften as it swells and here, as a simplification, takes each frequency as a straight line in the strain, gives 9.7 × 10⁻⁶/K, which is no surer.", "The lower half of the modes, at 93 cm⁻¹ on average and with 92% of their kinetic energy on La, have a Grüneisen parameter of 1.35, and add 4.2 × 10⁻⁶/K to the mean coefficient. For the upper half (253 cm⁻¹, 92% on S) those are 1.75 and 4.9. In our test, a finer set of wavevectors typically moved such a parameter by under 0.1, but by up to 0.4, and a frequency by up to 6%. The electrons add 0.1 × 10⁻⁶/K to the mean coefficient. Modes with a negative Grüneisen parameter cancel under 1% of what the rest adds.", "Zero-point motion changes the static crystal's volume by +0.39%, and warming to 300 K by a further +0.57%, which makes 25.48 Å³ per atom. That takes the bulk modulus from the static crystal's 86.9 GPa to 83.8. The heat capacity at 300 K is 23.7 J/(K·mol of atoms) at constant volume, and 24.0 at constant pressure. Of each, 0.4 is the electrons'.", "The calculated modes' frequencies follow, in cm⁻¹ at the volume of 0 K, with each one's Grüneisen parameter under an even pressure in brackets. At q = (1/4, 1/4, 1/4), which stands for 12.5% of the zone: 2 × 77 (1.85), 94 (1.65), 256 (1.77), 2 × 259 (1.72). At q = (1/2, 0, 0), which stands for 12.5% of the zone: 2 × 57 (−0.28), 106 (2.33), 2 × 251 (1.85), 260 (1.65). At q = (3/4, 1/4, 1/4), which stands for 37.5% of the zone: 95 (1.62), 98 (1.30), 100 (1.56), 250 (1.74), 250 (1.78), 255 (1.73). At q = (1/2, 1/2, 0), which stands for 25.0% of the zone: 76 (0.07), 107 (2.08), 112 (2.23), 244 (1.92), 254 (1.61), 259 (1.62). At W, which stands for 12.5% of the zone: 2 × 93 (0.55), 107 (2.15), 2 × 247 (1.90), 257 (1.61). Here q is in the reciprocal axes of the conventional cell."], "on_the_method": {"caveats": ["The wavevectors were chosen by the learned potentials PET-MAD and PET-OMat, which give 9.1 and 11.1 × 10⁻⁶/K for the mean coefficient, on structures that the potentials relaxed and DFT didn't. In our tests such a set typically missed a denser one's mean coefficient by 1%, and one time in ten by 4%.", "For the upper half (253 cm⁻¹, 92% on S) those are 1.75 and 4.9. In our test, a finer set of wavevectors typically moved such a parameter by under 0.1, but by up to 0.4, and a frequency by up to 6%."]}}, "run_times": {"this_calculation": ["The learned potential PET-MAD, relaxation, and quasi-harmonic phonons in supercells (2-atom unit cell): 37 s on 4 vCPUs (AMD EPYC).", "The learned potential PET-OMat, relaxation, and quasi-harmonic phonons in supercells (2-atom unit cell): 32 s on 4 vCPUs (AMD EPYC).", "r²SCAN+rVV10 single point, 11 runs: from 6 s (2 atoms, 16×16×16 k-mesh) to 3.2 min (8 atoms, 128 k-points) on 4 vCPUs (Intel Xeon), summing to 11 min.", "r²SCAN+rVV10 single point, 7 runs (8 atoms): from 24 s to 97 s (both of those: 150 k-points) on 16 vCPUs, summing to 6.6 min.", "Together these used 2.6 vCPU-hours."]}}